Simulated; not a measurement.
{"formula": "YbTe", "space_group": "Fm-3m", "property": "relaxed structure and ground state", "method": {"name": "BEEF-vdW", "program": "VASP 6.6.1", "in_general": "The crystal is relaxed with density functional theory in VASP, a plane-wave PAW code, using BEEF-vdW, a nonlocal van der Waals functional that was trained on molecules, solids and surfaces, with spin. DFT starts from a learned potential's guess (PET-MAD or PET-OMat) where that lies near the starting structure, and from the starting structure too where the guess goes far. A few collinear magnetic orders are tried wherever a moment survives, and the relaxation keeps the starting symmetry unless such an order lowers it. All this is at 0 K, for perfectly ordered crystals, without zero-point energy, spin–orbit coupling or a Hubbard U. VASP gives the energies, forces and stresses, and our own optimiser moves the atoms and the cell, with the stress corrected for the finite cutoff."}, "notes": ["Yb's 4f electrons are in the valence. Functionals often place such levels poorly, and we haven't tested BEEF-vdW on them."], "values": {"volume_Å3_per_atom": 32.96, "density_g_per_cm3": 7.57, "formation_energy_eV_per_atom": -1.527, "band_gap_eV": 0.0, "magnetic_order": "none"}, "structure": {"cell": {"a": 6.413}, "sites": [["Yb", "4a", 0, 0, 0], ["Te", "4b", 0.5, 0.5, 0.5]], "relaxed_in": "BEEF-vdW", "starting_structure": "a measured one from the Crystallography Open Database", "before_relaxation": {"space_group": "Fm-3m", "cell": {"a": 6.366}, "sites": [["Yb", "4a", 0, 0, 0], ["Te", "4b", 0.5, 0.5, 0.5]]}}, "measured": ["Measured at an unlisted temperature: a = 6.366 Å (Colloques Internationaux du Centre National de la Recherche Scientifique 157, 397, 1967; COD 1540129). The relaxed volume is 2.2% larger."], "notes_on_the_results": {"notes": ["Relaxed YbTe: space group Fm-3m, 2 atoms in the primitive cell, 32.96 Å³ per atom, 7.57 g/cm³", "Neighbours: Yb has 6 Te at 3.21 Å [YbTe₆ octahedron]. Te has 6 Yb at 3.21 Å.", "Formation energy: −1.527 eV per atom, from fcc Yb (space group Fm-3m) and trigonal Te (space group P3_121).", "Magnetism: no moments. No lower state came from starting with parallel spins.", "Band gap (BEEF-vdW): none, or under 0.05 eV, as the valence and conduction bands touch or nearly do. The density of states at the Fermi level, averaged over about 0.1 eV, is 0.13 per eV per atom."]}, "run_times": {"this_calculation": ["VASP, BEEF-vdW single point, 4 runs (2 atoms): from 21 s (9×9×9 k-mesh, light settings) to 41 s (1,024 k-points) on 16 vCPUs, summing to 2.0 min.", "The learned potential PET-OMat, finite-difference Hessian to precondition DFT's relaxation, 2 runs (2 atoms): 9 to 10 s each on 4 vCPUs (AMD EPYC).", "VASP, BEEF-vdW relaxation, 2 runs (2 atoms): 72 s (5×5×5 k-mesh, 4 steps) and 1.9 min (12×12×12 k-mesh, 3 steps) on 16 vCPUs (Intel Xeon).", "VASP, BEEF-vdW single point with band energies (2 atoms, 9×9×9 k-mesh, bands at 259 k-points): 76 s on 16 vCPUs (AMD EPYC).", "Together these used 1.7 vCPU-hours."]}}